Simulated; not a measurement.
{"formula": "Na2S", "space_group": "Pnma", "property": "large polarons", "method": {"name": "r²SCAN, by Fröhlich's model and Feynman's solution of it, from the band masses, the Born charges and the vibrations at Γ", "program": "dft", "known_error": "In our tests on six simple semiconductors and halides, the electrons' coupling lay within 20% of the value that follows from measurements in five (listed by Devreese, arXiv:cond-mat/0004497) and was half of it in CuCl (whose measured phonon we took from memory), and holes, edges of d or f bands and compounds of Pb, Bi or Po weren't tested."}, "notes": ["Masses are in electron masses, at the polar phonons' energy from each band edge, and α is the Fröhlich coupling. The model leaves out short-range forces, which can trap a carrier whatever its α.", "The remaining notes are on the crystal's structure and ground state.", "A real form can lie above another if it is made at high pressure or temperature. DFT can also misrank two forms, as r²SCAN puts rutile above anatase, and hcp Co above bcc.", "The gap in r²SCAN is typically 20 to 30% too narrow, by our tests."], "structure": {"cell": {"a": 7.097, "b": 4.29, "c": 8.327}, "sites": [["Na", "4c", 0.0233, 0.25, 0.1688], ["Na", "4c", 0.1454, 0.25, 0.5723], ["S", "4c", 0.2536, 0.25, 0.8868]], "relaxed_in": "r²SCAN", "starting_structure": "a calculated one from the Materials Project"}, "values": {"electron_frohlich_coupling": 2.03, "electron_polaron_binding_meV": 66, "electron_polaron_mass_m_e": 0.42, "hole_frohlich_coupling": 4.89, "hole_polaron_binding_meV": 167, "hole_polaron_mass_m_e": null, "mean_longitudinal_polar_phonon_meV": 32}, "ground_state": {"method": "r²SCAN", "program": "dft", "energy_above_hull_meV_per_atom": 35, "magnetic_order": "none"}, "notes_on_the_results": {"notes": ["ε∞ is 3.53 and ε₀ is 9.83, and 1/ε∞ − 1/ε₀, as a mean over directions, is 0.182. The longitudinal polar modes that screen most lie between 21 and 39 meV.", "Electrons, at Γ: the conductivity mass is 0.29, and α uses ⟨√m⟩² = 0.28. Summed over the polar modes, α is 2.03, and with a mean phonon of 32 meV the length √(ħ/2mω) is 20.6 Å. The polaron is bound by 65.9 meV, and its mass is 0.42.", "Holes, at Γ: the conductivity mass is 1.3, and α uses ⟨√m⟩² = 1.7. Summed over the polar modes, α is 4.89, and with a mean phonon of 32 meV the length √(ħ/2mω) is 8.4 Å. The polaron is bound by 167 meV, and its mass is 10. With the band's anisotropy, the coupling adds to the polaron's mass, to first order, as α = 7.66 would in a round band. By direction and band, the masses run from about 0.33 to 10 or more, so one mass stands for them only roughly. The polaron's mass counts as no value, since at so strong a coupling it rises steeply with any error in α, and the carrier may trap itself.", "Each band within 0.12 eV of an edge is calculated out to 0.4 Å⁻¹ from it, and interpolated smoothly between the calculated directions. The conductivity mass is from the carriers' mean squared speed in those bands, by Boltzmann's weights. Their kT is set to two fifths of the phonons' energy, so that a parabolic band's current would be carried at that energy.", "For the coupling and the range of masses, a band is taken as a parabola in each direction, which understates α and the polaron's mass where it flattens further out. Where it doesn't reach the phonons' energy, the parabola is fitted where it comes nearest to that, and is rough. In the coupling, a split-off band counts by its Boltzmann factor at 300 K, or is left out if it's over 0.04 eV away and flat in some direction. A polaron's mass is the conductivity mass times the factor that Feynman's whole solution gives for the ellipsoid that best fits its band.", "The remaining notes are on the crystal's structure and ground state.", "The crystal lies 35 meV per atom above another structure of this formula, a measured one (COD 4344366) in space group Fm-3m."]}, "run_times": {"this_property": ["r²SCAN DFPT Γ-point phonons, permittivity and Born charges with their ground state (12 atoms, 60 k-points, further k-points of its own for the field's response): 40 s on 16 vCPUs (Intel Xeon).", "r²SCAN single point with band energies (12 atoms, 54 k-points, bands at 56 k-points): 16 s on 4 vCPUs (Intel Xeon).", "Together these used 12 vCPU-minutes."]}}